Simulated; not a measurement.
{"formula": "Na3NiPd2O6", "space_group": "C2/m", "property": "relaxed structure and formation energy", "method": {"name": "r²SCAN+U (U = 2.4 eV on Ni)", "program": "dft", "known_error": "On oxides and halides with a U in our tests, it missed measured formation enthalpies by 0.03 eV per atom and volumes by 1% on average. Its competing phases and elements may have used any of our builds. Put on one zero, their energies agreed within 0.13 meV per atom in nine of ten, but about one magnetic run in fifty ended in another state."}, "notes": ["A learned potential took the relaxation's first steps, and DFT finished it. No distortion of lower symmetry was looked for, except any that an order of spins or orbitals brings, so the crystal may be unstable against one.", "The hull is built from a list of measured and predicted phases of these elements, in the same method. Most of those were relaxed by a learned potential and then loosely by DFT, which in a few left the potential's cell as it was.", "The energies of the metals with a U, and of O₂, F₂ and Cl₂, each have a shift that is fitted to measured formation enthalpies.", "A label such as Na1 counts that element's sites, in the structure's order.", "The formation energy is relative to bcc Na, Ni's fitted energy, fcc Pd (ferromagnetic in r²SCAN, unlike the real metal; the moments lower that metal by about 10 meV per Pd atom) and O₂'s fitted energy.", "Our list of phases has no other structure of this formula, so none was compared.", "Its gap is called direct or indirect in the zone of the magnetic cell, which is twice as large as the crystal's primitive cell and folds its bands.", "In our tests on oxides of divalent Mn or Ni, the gap in r²SCAN with a U was mostly too narrow, by up to 1.8 eV.", "r²SCAN+U can choose the wrong magnetic order, or give one to a crystal that really has none."], "caution": "Some of these results are doubtful; see the notes after them.", "structure": {"cell": {"a": 5.297, "b": 9.468, "c": 5.482, "beta": 108.52}, "sites": [["Na", "2a", 0, 0, 0], ["Na", "4g", 0, 0.3354, 0], ["Ni", "2d", 0, 0.5, 0.5], ["Pd", "4h", 0, 0.1679, 0.5], ["O", "4i", 0.2281, 0, 0.7013], ["O", "8j", 0.242, 0.3328, 0.7048]], "relaxed_in": "r²SCAN+U (U = 2.4 eV on Ni)", "before_relaxation": {"source": "a calculated one from the Alexandria database", "space_group": "C2/m", "cell": {"a": 5.436, "b": 9.497, "c": 5.582, "beta": 108.89}, "sites": [["Na", "2a", 0, 0, 0], ["Na", "4g", 0, 0.3341, 0], ["Ni", "2d", 0, 0.5, 0.5], ["Pd", "4h", 0, 0.167, 0.5], ["O", "4i", 0.23, 0, 0.7021], ["O", "8j", 0.2372, 0.332, 0.7022]]}}, "values": {"formation_energy_eV_per_atom": -1.233, "energy_above_hull_meV_per_atom": 37, "band_gap_eV": 0.08, "gap_is_direct": true, "least_direct_gap_eV": 0.08, "density_g_per_cm3": 5.56, "volume_Å3_per_atom": 10.86, "magnetic_order": "antiferromagnetic", "kind_of_order_is_decided_in_this_method": true, "net_moment_μB_per_formula_unit": 0.0, "dimensions_of_bonding": 3, "is_polar": false, "nearest_neighbours_Å": {"Pd–O": 2.03, "Ni–O": 2.07, "Na–O": 2.32}, "neighbours": {"Na1": "6 O (2 at 2.32 and 4 at 2.36 Å) [NaO₆ octahedron, angles 80 to 100°]", "Na2": "6 O (2 at 2.36, 2 at 2.37 and 2 at 2.38 Å) [NaO₆ octahedron, angles 81 to 98°]", "Ni": "6 O (2 at 2.07 and 4 at 2.12 Å) [NiO₆ octahedron, angles 83 to 97°]", "Pd": "6 O (2 at 2.03, 2 at 2.09 and 2 at 2.10 Å) [PdO₆ octahedron, angles 81 to 98°]", "O1": "1 Ni at 2.07 Å, 2 Pd at 2.09 Å and 3 Na (1 at 2.32 and 2 at 2.38 Å)", "O2": "2 Pd at 2.03 and 2.10 Å, 1 Ni at 2.12 Å and 3 Na (2 at 2.36 and 1 at 2.37 Å)"}, "shortest_distances_of_other_pairs_Å": {"Pd–Pd": 3.07, "Na–Na": 3.07, "Ni–Pd": 3.09, "Na–Ni": 3.15, "Na–Pd": 3.15}, "lowest_mixture_of_other_formulas": [{"formula": "Na2NiPdO4", "space_group": "P2/m", "share_of_atoms": 0.667, "formation_energy_eV_per_atom": -1.315, "structure_is_from": "Alexandria"}, {"formula": "Na2PdO3", "space_group": "Fddd", "share_of_atoms": 0.2, "formation_energy_eV_per_atom": -1.326, "structure_is_by_analogy": true}, {"formula": "NaPd3O4", "space_group": "Pm-3n", "share_of_atoms": 0.133, "formation_energy_eV_per_atom": -0.965, "structure_is_from": "the Materials Project"}], "energy_above_that_mixture_meV_per_atom": 37}, "notes_on_the_results": {"notes": ["Through its 6 O, each Na shares edges with 6 Na, 2 Ni and 4 Pd, and corners with 2 Ni and 4 Pd. Through its 6 O, Ni shares edges with 6 Na and 6 Pd, and corners with 6 Na. Through its 6 O, Pd shares edges with 6 Na, 3 Ni and 3 Pd, and corners with 6 Na.", "Occupations of the d shells' natural orbitals, out of 1 for each spin, with U = 2.4 eV on Ni: Ni, majority 1.00 × 4, 0.99 and minority 0.99 × 3, 0.16, 0.14.", "The electrons with a U may settle in several states, and this is the lowest that a search found in this cell."]}, "run_times": {"relaxation_and_ground_state": ["The learned potential PET-OMat, first guess at the structure, which DFT may not use (12 atoms): 9 s on 4 vCPUs (AMD EPYC).", "r²SCAN+U single point, 5 runs: from 14 s (12 atoms, 80 k-points, spin-polarised) to 17 s (24 atoms, 24 k-points, spin-polarised, light settings) on 4 vCPUs (Intel Xeon), summing to 77 s.", "r²SCAN+U single point, 19 runs (spin-polarised): from 8 s (12 atoms, 240 k-points, light settings) to 38 s (24 atoms, 400 k-points) on 16 vCPUs, summing to 6.1 min.", "r²SCAN+U search for the lowest filling of the orbitals, 2 runs (spin-polarised, light settings): 18 s (24 atoms, 12 k-points) and 32 s (12 atoms, 3×3×3 k-mesh) on 4 vCPUs (Intel Xeon).", "r²SCAN+U relaxation, 2 runs (spin-polarised): 81 s (12 atoms, 288 k-points, 11 steps) and 2.3 min (24 atoms, 400 k-points, 7 steps) on 16 vCPUs (Intel Xeon).", "r²SCAN+U single point with band energies, 2 runs (24 atoms, 400 k-points, spin-polarised): 96 s (bands at 45 k-points) and 1.8 min (bands at 248 k-points) on 16 vCPUs (Intel Xeon).", "Together these used 3.7 vCPU-hours."]}}